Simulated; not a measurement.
{"what": "One Ar atom of 50 eV hits bare amorphous InGaZnO₄, along the normal, as an ion from a plasma would", "aimed_at": "point 1 of an evenly scattered sequence", "series": "Other records change one of the energy, the projectile, the angle, the aim and the surface.", "method": "Born–Oppenheimer dynamics on r²SCAN forces from plane-wave PAW DFT in VASP, at a cutoff of 400 eV, with the PAW files O_GW_new, Zn_GW, In_d_GW, Ga_d_GW, H_GW and Ar_GW, the Γ point, Gaussian smearing of 0.08 eV and no dipole correction. Our script moved the atoms by velocity Verlet, with a varying time step. The slab was relaxed in r²SCAN, to forces of 0.04 eV/Å, and starts at rest, with no thermal or zero-point motion. The Ar arrives as a neutral atom with 50 eV far from the surface, and stands for an ion that has been neutralised on its way in. The atoms at the slab's back are on weak springs, with friction and a mass of at least 16 daltons, so that they take up the shock as a deep solid would. Atoms over 6.1 Å to the side of the first contact have a weaker friction, which takes up what would have spread sideways, unless the projectile has touched them or they're off their sites. Spin-polarised states are tried as atoms come loose. They're also tried every 70 steps while a bond is broken. From 107 fs on, up to 32 more trials come every four steps while a recoil of B, C, N, O, S, Se, Mo or W that has been torn from its bonds has no moment, or has come back with a high spin (when a lower one is tried), and up to 20 of them every ten steps while a bond is broken and there's no spin. A torn recoil counts as loose. If a trial's state is lower, and the atom or group that gains the moment is loose, that gets the difference back as motion, having been pulled back by too high a state. Otherwise the difference is lost. Whatever comes clear of the slab is taken out of the cell, and its energy is corrected for the rest of its way by calculating it and the slab apart. The run ends 60 fs after the last atom had 1 eV or was on its way out, or at a limit of time or steps. It goes on for up to 510 fs after the hardest collision while a halogen, or a projectile heavier than He, is driven in and most of the energy is potential, since it may then rebound. If a bond has changed, an atom other than H is over 2 Å from its place, or the slab has gained or lost an atom, it's then relaxed with its back held, which is a sudden quench. But this flight was stopped early, at 624 fs, and wasn't relaxed, so its greatest and closest values are those up to then. Any fall to another spin state that VASP made by itself, between trials, counts in the total's error.", "surface": "The slab was cut from a glass that the learned potential PET-MAD-S 1.6 quenched from the melt, and that r²SCAN+rVV10 relaxed to zero stress. Its lower part is held, and carries three split water molecules. That potential placed the water, and annealed the slab, and r²SCAN+rVV10 then chose among several forms. This is one patch of 1.2 nm² of one glass, whose sites differ from each other and from other patches'. For this impact it was repeated sideways, to 2 times the area. The cell is Ga₂₄In₂₄Zn₂₄O₁₀₂H₁₂, over 233 Å², and 11.4 Å thick. Here only 40 atoms count as its back, and the rest are free.", "known_errors": "This is one trajectory, and no yield or mean. The first collision changes smoothly with the aim and the energy, but what leaves and what damage stays can change wholly with a shift of a few tenths of an Å, as a real surface's vibrations would bring. The surface is undamaged, where one under a plasma is soon disordered. The electrons stay in their ground state, so an ion's neutralisation energy and any heating of the electrons are left out. Along the part of its path that lies no more than 1 Å outside the slab, Lindhard and Scharff's formula puts the projectile's loss to them at 2.0 eV (4% of its energy), which is only a rough guide for so slow an atom. The usual cells' sizes and frictions were tested with the learned potential NEP89 and a ZBL repulsion, on 780 impacts of Ar at 25 to 75 eV on 13 surfaces, against cells of about 800 to 1,500 atoms, which for the amorphous ones were wider but no deeper. The projectile's fate was the same in 97%, and the energy that it kept differed by a mean 0.4% of the impact's. Where either cell lost an atom off its top, both lost as many in about 70%. The counts of broken bonds differed by 28% of their mean. This sort of impact hasn't been checked against measurements.", "doubts": ["Some of these results are doubtful; see the notes after them."], "depths": "Depths count down from the host's top, which is the highest atom of its own elements in the slab at rest, outside any loose molecule, and are negative above that. Bonds are judged by distance.", "first_atoms_near_the_line_of_flight_in_r²SCAN": [{"atom": "O", "depth_Å": 2.03, "off_the_line_by_Å": 0.86, "bonded_to": "1 Ga, 1 In and 1 Zn", "its_shortest_bond_Å": 1.86, "Bader_charge_e": -1.24}, {"atom": "Zn", "depth_Å": 2.03, "off_the_line_by_Å": 1.02, "bonded_to": "3 O", "its_shortest_bond_Å": 1.87, "Bader_charge_e": 1.23}, {"atom": "In", "depth_Å": 3.81, "off_the_line_by_Å": 1.78, "bonded_to": "5 O", "its_shortest_bond_Å": 2.11, "Bader_charge_e": 1.9}, {"atom": "O", "depth_Å": 4.96, "off_the_line_by_Å": 1.19, "bonded_to": "2 Ga and 1 In", "its_shortest_bond_Å": 1.88, "Bader_charge_e": -1.3}], "outcome_in_r²SCAN": "The Ar is reflected, and keeps 0.33 eV (0.7% of its energy). Nothing else leaves within 624 fs. The computing time ran out before the impact was over, so the slab wasn't relaxed.", "the_trajectory_in_r²SCAN": {"fs": 624, "steps": 263, "the_projectile's_greatest_depth_Å": 1.79, "its_closest_approaches_Å": {"Ga": 2.09, "In": 2.73, "O": 1.5, "Zn": 1.41}, "falls_to_a_lower_electronic_state": ["0.28 eV at 81 fs"], "what_came_clear": [{"what": "Ar", "through": "the top", "clear_after_fs": 579, "kinetic_energy_far_away_eV": 0.33, "degrees_from_the_normal": 31, "turned_by_degrees": 149, "cost_of_the_rest_of_its_way_when_taken_out_eV": 0.02}], "greatest_kinetic_energy_of_one_of_the_slab's_atoms_eV": {"O": {"in_the_trajectory": 12.28, "from_a_head-on_collision_of_two_free_atoms": 40.84}, "In": {"in_the_trajectory": 2.13, "from_a_head-on_collision_of_two_free_atoms": 38.3}, "Ga": {"in_the_trajectory": 3.78, "from_a_head-on_collision_of_two_free_atoms": 46.31}, "Zn": {"in_the_trajectory": 16.76, "from_a_head-on_collision_of_two_free_atoms": 47.08}}, "where_the_energy_is_at_the_end_eV": {"the_motion_of_all_that_left": 0.33, "the_motion_of_all_that_stayed": 9.9, "potential_energy": 13.86, "taken_up_by_friction": 24.79, "lost_in_changes_of_electronic_state": 0.28, "lost_by_the_total's_error": 0.84}, "some_steps": {"columns": ["fs", "the projectile's depth, Å", "its kinetic energy, eV", "its nearest atom, Å", "the slab's kinetic energy, eV", "the potential energy, eV"], "rows": [[0.8, -1.72, 50.04, "O 3.85", 0.0, -0.04], [5.0, -1.07, 50.06, "O 3.22", 0.0, -0.06], [9.2, -0.42, 49.78, "O 2.60", 0.0, 0.21], [13.4, 0.23, 47.04, "O 2.02", 0.08, 2.84], [18.0, 0.87, 32.08, "Zn 1.56", 2.01, 15.87], [21.5, 1.23, 14.37, "Zn 1.41", 10.29, 25.44], [25.6, 1.47, 8.08, "O 1.62", 23.57, 18.12], [38.8, 1.74, 2.49, "Ga 2.11", 35.26, 12.1], [145.9, 1.48, 0.16, "O 3.00", 19.01, 27.4], [271.6, 0.53, 0.35, "O 3.04", 15.53, 24.27], [439.1, -1.17, 0.36, "O 3.49", 14.26, 17.0], [564.4, -2.49, 0.35, "O 3.55", 12.44, 13.36], [606.3, null, null, null, 10.28, 14.07]]}}, "the_hardest_collision": {"about": "The step with the greatest force on the projectile, before anything had left. Its potential energy counts from the slab at rest and the projectile far away, and is a single point in each method on r²SCAN's structures.", "fs": 21.5, "depth_Å": 1.23, "nearest_atom": "Zn", "distance_Å": 1.41, "r²SCAN_force_eV_per_Å": 65.5, "the_projectile's_kinetic_energy_eV": 14.37, "potential_energy_eV": {"r²SCAN": 25.44, "r²SCAN+rVV10": 25.23, "PBEsol": 24.13, "RPBE": 26.11}, "the_methods'_spread": "1.98 eV, which is 4% of the impact's energy"}, "starting_structure": {"about": "36 atoms at and beneath the first contact, relaxed in r²SCAN. All places are in Cartesian Å, with x and y from the aim, and z from the host's top. The line of flight crosses x = y = 0 at z = 1.94.", "cell": [[-10.511, 10.751, 0.0], [-11.147, -10.751, 0.0], [0.0, 0.0, 25.4]], "r²SCAN_gap_on_these_k-points_eV": 2.0, "atoms": ["O 2.21 2.76 0.00", "O -2.07 -4.00 -0.42", "O 0.96 -5.01 -0.95", "In 3.62 1.94 -1.18", "Ga 1.60 3.92 -1.21", "Ga -0.90 -5.07 -1.34", "O -0.29 3.81 -1.58", "Zn 2.17 -3.83 -1.62", "O 3.87 -3.15 -1.79", "Ga -2.45 -2.99 -1.89", "O 0.25 0.82 -2.03", "Zn -0.13 -1.01 -2.03", "O -2.01 -1.23 -2.21", "O 3.04 0.37 -2.40", "Ga -0.86 2.26 -2.41", "Zn 3.28 -1.47 -2.44", "O -2.61 1.77 -2.57", "Ga -4.47 2.13 -2.59", "O 1.21 -2.29 -2.61", "O 2.87 3.57 -2.60", "O -1.14 -4.04 -2.88", "O -3.70 -3.47 -3.20", "O -4.80 0.55 -3.59", "In -2.76 0.05 -3.80", "In 1.53 0.92 -3.81", "O -0.12 2.28 -4.15", "O 4.22 -1.61 -4.20", "Ga 0.74 -2.62 -4.41", "O 0.86 -0.82 -4.96", "Ga -0.46 3.87 -5.02", "O 3.18 1.38 -5.02", "O -0.65 -3.59 -5.27", "O -2.62 -1.07 -5.46", "O -2.69 1.69 -5.54", "O 0.76 1.30 -6.80", "Ga 1.06 -0.52 -6.82"]}, "notes_on_the_results": {"doubts": ["The run reached its limit of computing time at 624 fs, so more might yet have happened."]}, "run_times": ["r²SCAN relaxation in VASP, 2 runs (186 atoms): 4,363 to 9,011 s each on 32 vCPUs (AMD EPYC).", "single points of a free atom or molecule in VASP, in several spin states (r²SCAN) (1 atoms): 32 s on 16 vCPUs (AMD EPYC).", "a leg of a r²SCAN trajectory in VASP, 24 runs (187 atoms): 7,351 to 14,573 s each on 32 vCPUs (AMD EPYC, Intel Xeon).", "single points in VASP (r²SCAN, r²SCAN+rVV10, PBEsol, RPBE), 2 runs (186 to 187 atoms): 1,738 to 2,047 s each on 32 vCPUs (AMD EPYC).", "single points of a free atom or molecule in VASP, in several spin states (r²SCAN, r²SCAN+rVV10, PBEsol, RPBE) (1 atoms): 54 s on 16 vCPUs (AMD EPYC).", "r²SCAN single point in VASP, with Bader's charges by critic2 (186 atoms): 1,355 s on 32 vCPUs (AMD EPYC)."]}